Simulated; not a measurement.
{"series": "Ions by the loss of Br from AsH₃₋ₙBrₙ, in the gas", "what_changes": "the number of H ligands that Br replaces, n", "about": "These values are gathered from the members' own records, and the series may have further members that aren't given here. A pair of members is compared in the methods that have both. The methods disagree on it if two put it in opposite orders, each by more than any stated margin, and it's otherwise too close to tell if one is within that margin. Signs are counted likewise. A percentage is null where the mean size is within the margin. Agreement between methods doesn't show that they're right.", "quantities": [{"quantity": "the threshold at 0 K of dissociative attachment, with the electron on what is lost, in eV", "methods_and_checks": ["A threshold is the least energy that an electron has to bring for the parts at rest, with no barrier or resonance calculated, and a negative one means that the step gives out energy. Single points in PySCF, in a triple-zeta basis with diffuse functions (quadruple zeta for CCSD(T)), on ωB97X-D3(BJ) structures, with a shared spin–orbit shift and, unless the value is vertical, zero-point energy. A member may never have been made. Each ion has the lowest form that any start reached. Other isomers weren't searched for, and may lie lower. Thresholds of attachment aren't checked against measurements."], "members": [{"member": "e⁻ + AsH2Br → AsH2 + Br⁻", "ωB97M-V": -0.71, "PBE0-D3(BJ)": -0.62, "r²SCAN-D4": -0.7, "B2GP-PLYP-D3(BJ)": -0.67, "CCSD(T)": -0.73}, {"member": "e⁻ + AsHBr2 → AsHBr + Br⁻", "ωB97M-V": -0.74, "PBE0-D3(BJ)": -0.64, "r²SCAN-D4": -0.7, "B2GP-PLYP-D3(BJ)": -0.68, "CCSD(T)": -0.74}, {"member": "e⁻ + AsBr3 → AsBr2 + Br⁻", "ωB97M-V": -0.79, "PBE0-D3(BJ)": -0.69, "r²SCAN-D4": -0.74, "B2GP-PLYP-D3(BJ)": -0.71, "CCSD(T)": -0.78}], "agreement": {"margin": 0.05, "all methods": {"on_each_member's_sign": {"agree": 3, "disagree": 0}, "on_each_pair's_order": {"agree": 0, "disagree": 0, "too_close_to_tell": 3}}, "PBE0-D3(BJ) against ωB97M-V": {"on_each_member's_sign": {"agree": 3, "disagree": 0}, "on_each_pair's_order": {"agree": 1, "disagree": 0, "too_close_to_tell": 2}, "mean_difference": 0.0967, "mean_absolute_difference_as_percent_of_the_mean_size": 12.9, "mean_absolute_difference_in_changes_between_members_as_percent_of_their_mean_size": 12.5}, "r²SCAN-D4 against ωB97M-V": {"on_each_member's_sign": {"agree": 3, "disagree": 0}, "on_each_pair's_order": {"agree": 0, "disagree": 0, "too_close_to_tell": 3}, "mean_difference": 0.0333, "mean_absolute_difference_as_percent_of_the_mean_size": 4.5, "mean_absolute_difference_in_changes_between_members_as_percent_of_their_mean_size": 50.0}, "B2GP-PLYP-D3(BJ) against ωB97M-V": {"on_each_member's_sign": {"agree": 3, "disagree": 0}, "on_each_pair's_order": {"agree": 0, "disagree": 0, "too_close_to_tell": 3}, "mean_difference": 0.06, "mean_absolute_difference_as_percent_of_the_mean_size": 8.0, "mean_absolute_difference_in_changes_between_members_as_percent_of_their_mean_size": 50.0}, "CCSD(T) against ωB97M-V": {"on_each_member's_sign": {"agree": 3, "disagree": 0}, "on_each_pair's_order": {"agree": 0, "disagree": 0, "too_close_to_tell": 3}, "mean_difference": -0.00333, "mean_absolute_difference_as_percent_of_the_mean_size": 1.3, "mean_absolute_difference_in_changes_between_members_as_percent_of_their_mean_size": 37.5}}}, {"quantity": "the threshold at 0 K of dissociative ionisation, in eV", "methods_and_checks": ["A threshold is the least energy that an electron has to bring for the parts at rest, with no barrier or resonance calculated, and a negative one means that the step gives out energy. Single points in PySCF, in a triple-zeta basis with diffuse functions (quadruple zeta for CCSD(T)), on ωB97X-D3(BJ) structures, with a shared spin–orbit shift and, unless the value is vertical, zero-point energy. A member may never have been made. Each ion has the lowest form that any start reached. Other isomers weren't searched for, and may lie lower. The check that follows covers only the members that are marked as within it. On 16 measured thresholds of dissociative ionisation (of halomethanes, three hydrides and three carbonyls), ωB97M-V is off by a mean of 0.25 eV (2.1%), which passes the limit of 3% that was set beforehand, as do its trends."], "members": [{"member": "e⁻ + AsH2Br → AsH2⁺ + Br + 2 e⁻", "ωB97M-V": 11.83, "PBE0-D3(BJ)": 12.13, "r²SCAN-D4": 12.29, "B2GP-PLYP-D3(BJ)": 11.91, "CCSD(T)": 11.88}, {"member": "e⁻ + AsHBr2 → AsHBr⁺ + Br + 2 e⁻", "ωB97M-V": 11.23, "PBE0-D3(BJ)": 11.43, "r²SCAN-D4": 11.49, "B2GP-PLYP-D3(BJ)": 11.27, "CCSD(T)": 11.24}, {"member": "e⁻ + AsBr3 → AsBr2⁺ + Br + 2 e⁻", "ωB97M-V": 10.85, "PBE0-D3(BJ)": 10.98, "r²SCAN-D4": 10.98, "B2GP-PLYP-D3(BJ)": 10.87, "CCSD(T)": 10.86}], "agreement": {"margin": 0.05, "all methods": {"on_each_member's_sign": {"agree": 3, "disagree": 0}, "on_each_pair's_order": {"agree": 3, "disagree": 0}}, "PBE0-D3(BJ) against ωB97M-V": {"on_each_member's_sign": {"agree": 3, "disagree": 0}, "on_each_pair's_order": {"agree": 3, "disagree": 0}, "mean_difference": 0.21, "mean_absolute_difference_as_percent_of_the_mean_size": 1.9, "mean_absolute_difference_in_changes_between_members_as_percent_of_their_mean_size": 17.3}, "r²SCAN-D4 against ωB97M-V": {"on_each_member's_sign": {"agree": 3, "disagree": 0}, "on_each_pair's_order": {"agree": 3, "disagree": 0}, "mean_difference": 0.283, "mean_absolute_difference_as_percent_of_the_mean_size": 2.5, "mean_absolute_difference_in_changes_between_members_as_percent_of_their_mean_size": 33.7}, "B2GP-PLYP-D3(BJ) against ωB97M-V": {"on_each_member's_sign": {"agree": 3, "disagree": 0}, "on_each_pair's_order": {"agree": 3, "disagree": 0}, "mean_difference": 0.0467, "mean_absolute_difference_as_percent_of_the_mean_size": 0.4, "mean_absolute_difference_in_changes_between_members_as_percent_of_their_mean_size": 6.1}, "CCSD(T) against ωB97M-V": {"on_each_member's_sign": {"agree": 3, "disagree": 0}, "on_each_pair's_order": {"agree": 3, "disagree": 0}, "mean_difference": 0.0233, "mean_absolute_difference_as_percent_of_the_mean_size": 0.2, "mean_absolute_difference_in_changes_between_members_as_percent_of_their_mean_size": 4.1}}}, {"quantity": "the threshold at 0 K of dissociative attachment, with the electron on what remains, in eV", "methods_and_checks": ["A threshold is the least energy that an electron has to bring for the parts at rest, with no barrier or resonance calculated, and a negative one means that the step gives out energy. Single points in PySCF, in a triple-zeta basis with diffuse functions (quadruple zeta for CCSD(T)), on ωB97X-D3(BJ) structures, with a shared spin–orbit shift and, unless the value is vertical, zero-point energy. A member may never have been made. Each ion has the lowest form that any start reached. Other isomers weren't searched for, and may lie lower. Thresholds of attachment aren't checked against measurements."], "members": [{"member": "e⁻ + AsH2Br → AsH2⁻ + Br", "ωB97M-V": 1.33, "PBE0-D3(BJ)": 1.48, "r²SCAN-D4": 1.46, "B2GP-PLYP-D3(BJ)": 1.43, "CCSD(T)": 1.31}, {"member": "e⁻ + AsHBr2 → AsHBr⁻ + Br", "ωB97M-V": 0.89, "PBE0-D3(BJ)": 1.1, "r²SCAN-D4": 1.12, "B2GP-PLYP-D3(BJ)": 1.02, "CCSD(T)": 0.88}, {"member": "e⁻ + AsBr3 → AsBr2⁻ + Br", "note": "The methods disagree on the spin of AsBr2⁻: the triplet is lower in PBE0-D3(BJ) and r²SCAN-D4, by up to 0.12 eV. The relaxed AsBr2⁻ is taken as the singlet in every method.", "ωB97M-V": 0.53, "PBE0-D3(BJ)": 0.78, "r²SCAN-D4": 0.85, "B2GP-PLYP-D3(BJ)": 0.69, "CCSD(T)": 0.53}], "agreement": {"margin": 0.05, "all methods": {"on_each_member's_sign": {"agree": 3, "disagree": 0}, "on_each_pair's_order": {"agree": 3, "disagree": 0}}, "PBE0-D3(BJ) against ωB97M-V": {"on_each_member's_sign": {"agree": 3, "disagree": 0}, "on_each_pair's_order": {"agree": 3, "disagree": 0}, "mean_difference": 0.203, "mean_absolute_difference_as_percent_of_the_mean_size": 22.2, "mean_absolute_difference_in_changes_between_members_as_percent_of_their_mean_size": 12.5}, "r²SCAN-D4 against ωB97M-V": {"on_each_member's_sign": {"agree": 3, "disagree": 0}, "on_each_pair's_order": {"agree": 3, "disagree": 0}, "mean_difference": 0.227, "mean_absolute_difference_as_percent_of_the_mean_size": 24.7, "mean_absolute_difference_in_changes_between_members_as_percent_of_their_mean_size": 23.8}, "B2GP-PLYP-D3(BJ) against ωB97M-V": {"on_each_member's_sign": {"agree": 3, "disagree": 0}, "on_each_pair's_order": {"agree": 3, "disagree": 0}, "mean_difference": 0.13, "mean_absolute_difference_as_percent_of_the_mean_size": 14.2, "mean_absolute_difference_in_changes_between_members_as_percent_of_their_mean_size": 7.5}, "CCSD(T) against ωB97M-V": {"on_each_member's_sign": {"agree": 3, "disagree": 0}, "on_each_pair's_order": {"agree": 3, "disagree": 0}, "mean_difference": -0.01, "mean_absolute_difference_as_percent_of_the_mean_size": 1.1, "mean_absolute_difference_in_changes_between_members_as_percent_of_their_mean_size": 2.5}}}]}